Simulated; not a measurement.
{"subject": "A step of wet etching: the Si–Si bond of Si(OH)₃–SiF₃, attacked in water by HF₂⁻, with 3 further water molecules", "context": "The cluster is a free molecule that stands for one site of silicon, with no lattice to hold it. The etchant is met in buffered and dilute HF. Clusters and etchants are crossed systematically, so this needn't be a workable etch, and one step's rate isn't a film's etch rate.", "cluster_smiles": "O[Si:1](O)(O)[Si:2](F)(F)F", "etchant_smiles": "[F-:3].F", "numbered_atoms": "1 is the centre, 2 leaves it, and 3 or an atom like it attacks. Protons on N, O, S and halogens are free to move, so the names are of the starting forms.", "total_charge": -1, "method": {"search": "A learned potential (OrbMol-v2), with a correction for the solvent that we fitted to DFT, searched at random for the complexes, intermediates and saddles, with protons passing directly or by way of the other molecules. It kept only paths on which the named etchant breaks the named bond, though a water may bind the centre too, and which leave the cluster's other bonds whole. So an attack by another of the molecules, on another bond or on a capping group may be faster. Most of that search ran on a quicker network that we taught to copy the potential, which then refined the lowest. All structures are closed shells, so no path by way of radicals, or of the solid's own electrons and holes, was searched.", "structures_and_vibrations": "B3LYP-D4 in PySCF, in a C-PCM continuum of water with SMD's radii (but at least 2 Å for metals), then converged the lowest candidates, followed each saddle downhill to both its ends by relaxations in short steps, and gave the vibrations, by differences of its forces. Its basis is def2-SVP on H to F, and def2-TZVP on heavier atoms without the main groups' f functions, with diffuse functions on N, chalcogens and halogens. Every structure, vibration and energy here is from DFT or beyond. ", "energies": "Final energies are single points by PySCF, in the def2-TZVPD basis with density fitting, in SMD's continuum of water at 25 °C, with SMD18's radii for Br and I and at least 2 Å for each metal. Elements past Kr have def2's scalar-relativistic core potentials, and there is no other relativity, no spin–orbit coupling and no counterpoise correction. The second continuum is C-PCM, with 1.2 times the van der Waals radii (1.32 Å for H, and at least 2.4 Å for metals) and no surface tensions. The values in a vacuum are on the same structures. There most ions with two or more negative charges don't bind their last electrons, which only the basis holds in. CCSD(T) is a composite estimate of its basis limit in a vacuum, with ωB97M-V's solvation energy added: Hartree–Fock in quadruple zeta, MP2's correlation extrapolated from triple and quadruple zeta (both by PySCF), and Psi4's DLPNO-CCSD(T) less its local MP2 in triple zeta, with its normal cut-offs, but for a tight one on pairs and looser ones on triples. The bases are jun-cc-pV(n+d)Z for H, B to F and Al to Cl, cc-pwCVnZ for the d block, and aug-cc-pwCVnZ less its highest diffuse shell for the heavier p block, with core potentials from Cu on. The d block's outer cores and the heavier p block's d shells are correlated, and other cores are frozen. On 14 small reactions of ours, the local approximation was 0.014 eV (0.6% of their mean size) from canonical CCSD(T) on average, and at most 0.04 eV (3%), and bound every complex a little too weakly.", "charges_and_bond_orders": "Charges, Wiberg's bond orders (both in intrinsic atomic orbitals) and frontier levels are ωB97M-V's in SMD. Atoms are numbered by their lines in that point's own structure, and angles are in degrees.", "free_energies": "A free energy adds to each method's energy the zero-point and thermal terms of a rigid rotor and harmonic oscillator, with Grimme's free-rotor entropy for soft modes, at 1 mol/L. Each state is the lowest arrangement that was found for it, with no symmetry number or entropy of conformers, so values are for one bond. Changes of conformer and of hydrogen bonds, the moves of protons away from an intermediate's centre or within the reactants' and products' complexes, and a metal's uptake of water are all taken to be fast.", "barriers_and_rates": "The barrier is the largest rise in free energy along the path, from the separate reactants, their complex, or any intermediate that is reached before that rise's top. B3LYP-D4, with estimated thermal terms, judges which minima off the path are so reached. But where such a minimum seemed deep enough to raise the barrier, and its way in lay within about 30 kJ/mol of that top, ωB97M-V at 25 °C settles it for all methods. Every method's barrier is along the path that is lowest by ωB97M-V, which needn't be its own lowest. Rates are Eyring's, with no tunnelling or recrossing. The continuum is that of pure water at 25 °C at every temperature, which is a rough stand-in for a hot or concentrated bath, and its own entropy is counted in the energy. Bringing molecules together costs a gas's entropy here, so a barrier from the separate reactants probably grows too fast with temperature, by roughly 15 kJ/mol in 100 K, and these rates give no reliable activation energy."}, "known_errors": "These calculations missed their check against measurements, in every method. On 31 measured rates of molecules in water, ωB97M-V's barriers are 13 kJ/mol (17%) off on average, which is over a hundredfold in rate. It orders 49 of 53 clearly different pairs of molecules' rates rightly, but its differences are about as far off as the measured ones are large. Against 19 etch rates of Si, Ge and their compounds, each taken as one site's barrier, it's 27 kJ/mol (30%) off, and orders only 16 of 21 clear pairs rightly, so it doesn't predict selectivities. Its 22 activation energies are 30 kJ/mol (51%) too low on average. No molecule tested an oxidation, fluoride's attack on Si, or any bond of Si or Ge but Si–O, and nothing tested HfO₂, ZrO₂, a low-k film or any III–V compound but AlN. For Si–Si and Si–H bonds, ωB97M-V's barriers are 4 kJ/mol (5%) off on average against five etch rates of silicon, in baths with no oxidant. In our own tests, three new searches in place of the one, with an earlier and less thorough way of following them up, moved 102 barriers by 4 kJ/mol (6%) on average, 13 of them by over 10, and by at most 26. Converging and vibrating the structures again in a triple-zeta basis on every atom moved 21 smaller cases' barriers by 1.2 kJ/mol (1.4%) on average, and by at most 4. The forces leave out the grid's response. Adding it, on a finer grid, moved 34 structures' free energies by 0.3 kJ/mol on average (0.4% of a typical barrier), and by at most 3.", "separate_reactants": {"about": "The zero of every level is the cluster alone at 1 mol/L, and the etchant together with its waters at 1 mol/L, each in the continuum. The etchant's waters are arranged as in a further search, for forms with fewer hydrogen bonds, whose softer vibrations lower the free energy. ", "cluster": {"centre": "Si2", "centre's_charge": 1.54, "centre's_neighbours": [{"atoms": "Si2–Si5", "group": "Si(F)(F)(F), which leaves", "length_ang": 2.335, "bond_order": 0.81, "charge": 1.6}, {"atoms": "Si2–O1", "group": "OH", "length_ang": 1.63, "bond_order": 0.78, "charge": -0.9, "hydrogen_bonds_accepted": 0, "angle_from_the_leaving_atom": 102}, {"atoms": "Si2–O3", "group": "OH", "length_ang": 1.631, "bond_order": 0.75, "charge": -0.91, "hydrogen_bonds_accepted": 0, "angle_from_the_leaving_atom": 111}, {"atoms": "Si2–O4", "group": "OH", "length_ang": 1.631, "bond_order": 0.75, "charge": -0.91, "hydrogen_bonds_accepted": 0, "angle_from_the_leaving_atom": 111}], "highest_filled_eV": -11.007, "lowest_empty_eV": 0.698}, "etchant_with_its_waters": {"molecules": "HF₂⁻ + 3 H₂O", "highest_filled_eV": -11.33, "imaginary_modes_counted_as_real_per_cm": ["52i"]}}, "mechanism": "associative: the centre takes a new group, and the bond breaks afterwards", "lowest_path_found": [{"point": "the reactants' complex", "molecules": "Si₂H₃O₃F₃ + HF₂⁻ + 3 H₂O", "free_energy_at_25_C_kJ_per_mol": {"ωB97M-V": 14.1, "PBE0-D3(BJ)": 6.4, "r²SCAN-D4": 3.5, "LC-ωPBE-D3(BJ)": 18.6, "ωB97M-V in C-PCM": 5.1}, "energy_without_thermal_terms_by_ωB97M-V_kJ_per_mol": -65.3, "centre": "Si2", "centre's_charge": 1.48, "centre's_neighbours": [{"atoms": "Si2–Si5", "group": "Si(F)(F)(F), which leaves", "length_ang": 2.33, "bond_order": 0.84, "charge": 1.63}, {"atoms": "Si2–O1", "group": "OH", "length_ang": 1.63, "bond_order": 0.78, "charge": -0.94, "hydrogen_bonds_accepted": 0, "angle_from_the_leaving_atom": 106}, {"atoms": "Si2–O3", "group": "OH", "length_ang": 1.63, "bond_order": 0.78, "charge": -0.94, "hydrogen_bonds_accepted": 0, "angle_from_the_leaving_atom": 105}, {"atoms": "Si2–O4", "group": "OH", "length_ang": 1.633, "bond_order": 0.77, "charge": -0.94, "hydrogen_bonds_accepted": 0, "angle_from_the_leaving_atom": 106}]}, {"point": "saddle 1", "what": "Between the two ends of its descents, Si2–F9 forms.", "unstable_mode_per_cm": "154i", "that_mode_mostly_changes": ["Si2–F9"], "free_energy_at_25_C_kJ_per_mol": {"ωB97M-V": 35.2, "PBE0-D3(BJ)": 38.3, "r²SCAN-D4": 31.9, "LC-ωPBE-D3(BJ)": 44.6, "ωB97M-V in C-PCM": 27.2}, "energy_without_thermal_terms_by_ωB97M-V_kJ_per_mol": -40.2, "centre": "Si2", "centre's_charge": 1.51, "centre's_neighbours": [{"atoms": "Si2–Si5", "group": "Si(F)(F)(F), which leaves", "length_ang": 2.347, "bond_order": 0.8, "charge": 1.58}, {"atoms": "Si2–O1", "group": "OH", "length_ang": 1.632, "bond_order": 0.75, "charge": -0.9, "hydrogen_bonds_accepted": 1, "angle_from_the_leaving_atom": 99}, {"atoms": "Si2–O3", "group": "OH", "length_ang": 1.648, "bond_order": 0.74, "charge": -0.91, "hydrogen_bonds_accepted": 0, "angle_from_the_leaving_atom": 99}, {"atoms": "Si2–O4", "group": "OH", "length_ang": 1.648, "bond_order": 0.74, "charge": -0.91, "hydrogen_bonds_accepted": 0, "angle_from_the_leaving_atom": 98}, {"atoms": "Si2–F9", "group": "F", "length_ang": 2.324, "bond_order": 0.16, "charge": -0.63, "hydrogen_bonds_accepted": 1, "angle_from_the_leaving_atom": 175}]}, {"point": "intermediate 1", "what": "an adduct", "molecules": "Si₂H₃O₃F₄⁻ + HF + 3 H₂O", "free_energy_at_25_C_kJ_per_mol": {"ωB97M-V": 0.5, "PBE0-D3(BJ)": 7.0, "r²SCAN-D4": 0.6, "LC-ωPBE-D3(BJ)": 13.8, "ωB97M-V in C-PCM": -1.2}, "energy_without_thermal_terms_by_ωB97M-V_kJ_per_mol": -82.4, "centre": "Si2", "centre's_charge": 1.59, "centre's_neighbours": [{"atoms": "Si2–Si5", "group": "Si(F)(F)(F), which leaves", "length_ang": 2.414, "bond_order": 0.71, "charge": 1.46}, {"atoms": "Si2–O1", "group": "OH", "length_ang": 1.696, "bond_order": 0.64, "charge": -0.89, "hydrogen_bonds_accepted": 1, "angle_from_the_leaving_atom": 88}, {"atoms": "Si2–O3", "group": "OH", "length_ang": 1.679, "bond_order": 0.69, "charge": -0.92, "hydrogen_bonds_accepted": 0, "angle_from_the_leaving_atom": 88}, {"atoms": "Si2–O4", "group": "OH", "length_ang": 1.668, "bond_order": 0.7, "charge": -0.93, "hydrogen_bonds_accepted": 0, "angle_from_the_leaving_atom": 89}, {"atoms": "Si2–F9", "group": "F", "length_ang": 1.748, "bond_order": 0.46, "charge": -0.62, "hydrogen_bonds_accepted": 1, "angle_from_the_leaving_atom": 179}]}, {"point": "saddle 2", "what": "Between the two ends of its descents, Si2–Si5 breaks.", "unstable_mode_per_cm": "127i", "that_mode_mostly_changes": ["Si2–Si5"], "free_energy_at_25_C_kJ_per_mol": {"ωB97M-V": 17.8, "PBE0-D3(BJ)": 27.4, "r²SCAN-D4": 22.7, "LC-ωPBE-D3(BJ)": 41.6, "ωB97M-V in C-PCM": 13.3}, "energy_without_thermal_terms_by_ωB97M-V_kJ_per_mol": -65.2, "centre": "Si2", "centre's_charge": 1.8, "centre's_neighbours": [{"atoms": "Si2–Si5", "group": "Si(F)(F)(F), which leaves", "length_ang": 2.884, "bond_order": 0.4, "charge": 1.18}, {"atoms": "Si2–O1", "group": "OH", "length_ang": 1.665, "bond_order": 0.69, "charge": -0.88, "hydrogen_bonds_accepted": 1, "angle_from_the_leaving_atom": 88}, {"atoms": "Si2–O3", "group": "OH", "length_ang": 1.649, "bond_order": 0.74, "charge": -0.9, "hydrogen_bonds_accepted": 0, "angle_from_the_leaving_atom": 88}, {"atoms": "Si2–O4", "group": "OH", "length_ang": 1.651, "bond_order": 0.72, "charge": -0.91, "hydrogen_bonds_accepted": 1, "angle_from_the_leaving_atom": 78}, {"atoms": "Si2–F9", "group": "F", "length_ang": 1.653, "bond_order": 0.54, "charge": -0.63, "hydrogen_bonds_accepted": 0, "angle_from_the_leaving_atom": 176}]}, {"point": "intermediate 2", "what": "an intermediate with the bond broken and a new group on the centre", "molecules": "SiH₃O₃F + SiF₃⁻ + HF + 3 H₂O", "free_energy_at_25_C_kJ_per_mol": {"ωB97M-V": -16.3, "PBE0-D3(BJ)": -0.7, "r²SCAN-D4": -4.2, "LC-ωPBE-D3(BJ)": 19.3, "ωB97M-V in C-PCM": -20.2}, "energy_without_thermal_terms_by_ωB97M-V_kJ_per_mol": -94.5, "centre": "Si2", "centre's_charge": 2.0, "centre's_neighbours": [{"atoms": "Si2–Si5", "group": "Si(F)(F)(F), which leaves", "length_ang": 5.062, "bond_order": 0, "charge": 0.97}, {"atoms": "Si2–O1", "group": "OH", "length_ang": 1.628, "bond_order": 0.75, "charge": -0.92, "hydrogen_bonds_accepted": 1, "angle_from_the_leaving_atom": 68}, {"atoms": "Si2–O3", "group": "OH", "length_ang": 1.61, "bond_order": 0.81, "charge": -0.94, "hydrogen_bonds_accepted": 0, "angle_from_the_leaving_atom": 144}, {"atoms": "Si2–O4", "group": "OH", "length_ang": 1.625, "bond_order": 0.77, "charge": -0.93, "hydrogen_bonds_accepted": 0, "angle_from_the_leaving_atom": 48}, {"atoms": "Si2–F10", "group": "F", "length_ang": 1.615, "bond_order": 0.61, "charge": -0.59, "hydrogen_bonds_accepted": 0, "angle_from_the_leaving_atom": 109}], "imaginary_modes_counted_as_real_per_cm": ["18i"]}, {"point": "saddle 3", "what": "Between the two ends of its descents, Si5–O13 forms, H15 moves from O3 to Si5 and H23 moves from O13 to O3.", "unstable_mode_per_cm": "1067i", "that_mode_mostly_changes": ["O3–H15", "Si5–H15"], "free_energy_at_25_C_kJ_per_mol": {"ωB97M-V": -2.5, "PBE0-D3(BJ)": 0.1, "r²SCAN-D4": -11.9, "LC-ωPBE-D3(BJ)": 18.4, "ωB97M-V in C-PCM": -8.1}, "energy_without_thermal_terms_by_ωB97M-V_kJ_per_mol": -70.6, "centre": "Si2", "centre's_charge": 1.97, "centre's_neighbours": [{"atoms": "Si2–Si5", "group": "Si(F)(F)(F), which leaves", "length_ang": 4.051, "bond_order": 0, "charge": 1.35}, {"atoms": "Si2–O1", "group": "OH", "length_ang": 1.623, "bond_order": 0.78, "charge": -0.94, "hydrogen_bonds_accepted": 0, "angle_from_the_leaving_atom": 80}, {"atoms": "Si2–O3", "group": "OH", "length_ang": 1.614, "bond_order": 0.8, "charge": -0.97, "hydrogen_bonds_accepted": 2, "angle_from_the_leaving_atom": 41}, {"atoms": "Si2–O4", "group": "OH", "length_ang": 1.632, "bond_order": 0.77, "charge": -0.93, "hydrogen_bonds_accepted": 0, "angle_from_the_leaving_atom": 149}, {"atoms": "Si2–F9", "group": "F", "length_ang": 1.621, "bond_order": 0.6, "charge": -0.6, "hydrogen_bonds_accepted": 0, "angle_from_the_leaving_atom": 98}], "other_changing_bonds": [{"atoms": "O3–H15", "length_ang": 1.221, "bond_order": 0.35}, {"atoms": "Si5–H15", "length_ang": 1.799, "bond_order": 0.55}]}, {"point": "the products' complex", "molecules": "SiH₃O₃F + SiHF₃ + F⁻ + 3 H₂O", "free_energy_at_25_C_kJ_per_mol": {"ωB97M-V": -109.0, "PBE0-D3(BJ)": -89.4, "r²SCAN-D4": -113.2, "LC-ωPBE-D3(BJ)": -88.0, "ωB97M-V in C-PCM": -112.8}, "energy_without_thermal_terms_by_ωB97M-V_kJ_per_mol": -185.6, "centre": "Si2", "centre's_charge": 1.99, "centre's_neighbours": [{"atoms": "Si2–Si5", "group": "SiH(F)(F)(F), which leaves", "length_ang": 3.685, "bond_order": 0, "charge": 1.84}, {"atoms": "Si2–O1", "group": "OH", "length_ang": 1.606, "bond_order": 0.83, "charge": -0.96, "hydrogen_bonds_accepted": 0}, {"atoms": "Si2–O3", "group": "OH", "length_ang": 1.625, "bond_order": 0.74, "charge": -0.91, "hydrogen_bonds_accepted": 0}, {"atoms": "Si2–O4", "group": "OH", "length_ang": 1.628, "bond_order": 0.76, "charge": -0.91, "hydrogen_bonds_accepted": 0}, {"atoms": "Si2–F10", "group": "F", "length_ang": 1.619, "bond_order": 0.61, "charge": -0.59, "hydrogen_bonds_accepted": 0}], "imaginary_modes_counted_as_real_per_cm": ["12i"]}], "barrier": {"at_25_C_kJ_per_mol": {"ωB97M-V": 35.2, "PBE0-D3(BJ)": 38.3, "r²SCAN-D4": 31.9, "LC-ωPBE-D3(BJ)": 44.6, "ωB97M-V in C-PCM": 27.2}, "range_over_the_methods_kJ_per_mol": 17.4, "that_range_as_percent_of_ωB97M-V's_barrier": 49, "by_ωB97M-V_it_runs": "from the separate reactants to saddle 1", "its_parts_by_ωB97M-V_kJ_per_mol": {"energy_in_a_vacuum": -129.8, "the_continuum": 89.6, "zero_point_energy": 11.8, "thermal_enthalpy": -6.2, "minus_T_times_entropy": 69.9}, "the_same_rise_by_the_structures'_B3LYP-D4_kJ_per_mol": 37.7}, "rates": [{"celsius": 25, "barrier_by_ωB97M-V_kJ_per_mol": 35.2, "log10_of_the_rate_per_second_with_1_mol_per_L_of_etchant": {"ωB97M-V": 6.6, "PBE0-D3(BJ)": 6.1, "r²SCAN-D4": 7.2, "LC-ωPBE-D3(BJ)": 5.0, "ωB97M-V in C-PCM": 8.0}, "log10_of_the_dilute_rate_constant_from_the_separate_reactants_by_ωB97M-V_L_per_mol_s": 6.6}, {"celsius": 80, "barrier_by_ωB97M-V_kJ_per_mol": 47.7, "log10_of_the_rate_per_second_with_1_mol_per_L_of_etchant": {"ωB97M-V": 5.8, "PBE0-D3(BJ)": 5.4, "r²SCAN-D4": 6.3, "LC-ωPBE-D3(BJ)": 4.4, "ωB97M-V in C-PCM": 7.0}}], "net_reaction": {"about": "That bond's reaction with the neutral reagent, between separate molecules in the continuum with no explicit water, each at 1 mol/L but for water, which is pure. Against eight measured equilibria, ωB97M-V's net reactions are 28 kJ/mol (109%) too favourable for the four in which HF replaces a borate's OH, and 6 (47%) off on average for the rest. Against the NBS tables (Wagman et al., J. Phys. Chem. Ref. Data 11, Suppl. 2, 1982), ωB97M-V in SMD hydrates a lone HF 14 kJ/mol (43%) too weakly, and a water 4 kJ/mol (16%) too strongly, which by itself makes the side with HF too high.", "smiles": "F + O[Si](O)(O)[Si](F)(F)F >> F[SiH](F)F + O[Si](O)(O)F", "free_energy_at_25_C_kJ_per_mol": {"ωB97M-V": -172.8, "PBE0-D3(BJ)": -153.5, "r²SCAN-D4": -170.5, "LC-ωPBE-D3(BJ)": -158.1, "CCSD(T)": -173.7, "ωB97M-V in C-PCM": -173.6}, "energy_without_thermal_terms_by_ωB97M-V_kJ_per_mol": -162.4}, "other_saddles_or_held_points": {"about": "These are the structures' own B3LYP-D4 energies, with no thermal terms, above the reactants' complex. None is on the paths above.", "list": [{"between": ["the products' complex", "an intermediate with the bond broken and a new group on the centre"], "is_a_saddle": true, "energy_kJ_per_mol": -3.1, "changing_bonds_ang": ["Si–H 1.87", "O–H 1.18"]}, {"between": ["intermediate 2", "an intermediate with the bond broken and a new group on the centre"], "is_a_saddle": true, "energy_kJ_per_mol": 13.4, "changing_bonds_ang": ["Si–F 2.33", "O–H 1.55", "O–H 1.03"]}]}, "starts_in_the_search": 8135, "series": ["Si(OH)₃ bound to a substituted Si, in which what changes is the group that leaves", "Si(OH)₃–SiF₃ with each etchant"], "structures_ang": {"the separate cluster": ["O 1.363 -0.586 1.087", "Si 0.091 0.315 0.614", "O -1.207 0.254 1.600", "O 0.373 1.918 0.498", "Si -0.400 -0.591 -1.482", "F 0.739 -0.324 -2.577", "F -1.744 0.005 -2.119", "F -0.609 -2.180 -1.470", "H 1.799 -0.452 1.944", "H -1.542 -0.602 1.909", "H 1.137 2.242 -0.004"], "the reactants' complex": ["O -0.926 -1.759 0.364", "Si 0.062 -1.286 -0.843", "O 1.606 -1.063 -0.369", "O -0.541 -0.032 -1.696", "Si 0.155 -3.070 -2.337", "F -1.286 -3.528 -2.879", "F 1.012 -2.777 -3.663", "F 0.798 -4.407 -1.722", "F 2.026 0.701 1.473", "F 0.585 0.467 3.276", "O 1.067 2.946 0.410", "O -1.386 2.004 -0.175", "O -1.795 0.210 1.914", "H -1.305 -1.062 0.982", "H 1.807 -0.393 0.346", "H -0.917 0.754 -1.210", "H 1.247 0.565 2.476", "H 1.572 3.158 -0.390", "H 1.489 2.130 0.776", "H -0.518 2.452 0.022", "H -1.986 2.695 -0.496", "H -1.012 0.351 2.487", "H -1.754 0.940 1.254"], "saddle 1": ["O -0.506 -0.130 -0.198", "Si -0.424 -1.433 0.781", "O -1.820 -1.940 1.494", "O 0.998 -1.729 1.560", "Si -0.239 -3.110 -0.850", "F -1.349 -3.051 -2.020", "F 1.159 -3.112 -1.656", "F -0.358 -4.622 -0.298", "F -0.599 0.072 2.544", "F 0.208 2.213 2.834", "O 1.056 0.438 -2.407", "O -0.767 2.452 0.282", "O 0.944 3.122 -1.783", "H -0.644 0.823 0.095", "H -2.101 -1.397 2.249", "H 1.148 -1.182 2.348", "H -0.151 1.228 2.716", "H 0.552 0.220 -3.206", "H 0.482 0.153 -1.659", "H -0.349 2.599 1.155", "H -0.125 2.789 -0.389", "H 1.828 3.413 -1.513", "H 1.060 2.185 -2.079"], "intermediate 1": ["O -0.916 0.014 -1.217", "Si 0.727 0.429 -1.137", "O 1.413 1.409 -2.316", "O 1.660 -0.271 0.055", "Si 1.196 -1.477 -2.542", "F 0.697 -2.933 -1.990", "F 0.559 -1.483 -4.047", "F 2.766 -1.790 -2.868", "F 0.359 1.825 -0.151", "F 1.359 0.294 2.742", "O -1.478 -1.949 0.700", "O -0.980 -0.177 2.700", "O -1.800 2.101 1.489", "H -1.536 0.667 -0.852", "H 1.417 2.358 -2.115", "H 1.618 0.100 0.961", "H 0.332 0.071 2.740", "H -0.815 -2.653 0.632", "H -1.290 -1.352 -0.060", "H -1.376 0.654 2.324", "H -1.150 -0.875 2.011", "H -1.016 2.141 0.900", "H -1.747 2.896 2.041"], "saddle 2": ["O 1.515 -0.928 0.842", "Si 0.275 -0.058 1.533", "O -0.060 -0.260 3.135", "O -0.852 0.590 0.515", "Si -1.443 -2.311 0.993", "F -1.480 -3.836 1.646", "F -1.444 -2.746 -0.618", "F -3.055 -1.949 1.138", "F 1.194 1.297 1.755", "F 2.011 2.487 -1.525", "O 1.901 0.101 -1.735", "O -0.748 -0.298 -2.141", "O -0.375 3.099 -0.316", "H 1.368 -1.875 0.705", "H -0.581 -1.036 3.380", "H -0.702 1.547 0.263", "H 1.977 1.449 -1.612", "H 1.943 -0.285 -0.829", "H 0.968 -0.095 -2.023", "H -0.906 0.027 -1.226", "H -0.974 -1.242 -2.088", "H 0.478 2.969 -0.787", "H -1.007 3.352 -1.006"], "intermediate 2": ["O 0.211 1.441 0.036", "Si -1.173 1.152 0.843", "O -0.973 1.248 2.437", "O -1.844 -0.273 0.443", "Si -0.606 -1.872 -3.177", "F -1.688 -1.048 -2.141", "F 0.221 -0.456 -3.646", "F 0.496 -2.255 -1.929", "F 1.949 -1.830 1.985", "F -2.202 2.336 0.463", "O 0.129 -0.790 3.716", "O 0.176 2.047 -2.511", "O 1.876 -0.728 -0.138", "H 0.177 1.704 -0.937", "H -0.550 0.488 2.936", "H -1.776 -0.587 -0.484", "H 1.401 -1.286 -0.791", "H -0.649 2.482 -2.778", "H 1.908 -1.356 1.059", "H 0.815 -1.180 3.129", "H 0.607 -0.508 4.511", "H 1.331 0.093 -0.059", "H 0.165 1.179 -2.967"], "saddle 3": ["O -1.126 -0.513 2.161", "Si 0.198 -1.050 1.391", "O 0.280 -0.609 -0.160", "O 1.539 -0.622 2.215", "Si -2.264 -0.471 -1.773", "F -3.259 -1.771 -1.929", "F -3.333 0.617 -1.131", "F -2.239 0.055 -3.332", "F 0.079 -2.664 1.490", "F 3.841 -0.543 0.687", "O -2.036 1.850 1.256", "O 2.625 -0.586 -1.394", "O 0.233 2.209 -0.290", "H -1.494 0.371 1.879", "H -0.732 -0.616 -0.841", "H 2.401 -0.615 1.747", "H 3.379 -0.573 -0.231", "H -2.704 1.615 0.590", "H -1.248 2.118 0.722", "H 1.689 -0.633 -1.039", "H 2.768 -1.412 -1.884", "H 0.995 2.603 0.160", "H 0.408 1.241 -0.293"], "the products' complex": ["O 1.284 1.728 0.660", "Si 1.544 0.940 -0.715", "O 0.315 0.025 -1.260", "O 1.879 1.975 -1.925", "Si -1.910 1.088 -1.991", "F -1.040 1.270 -3.315", "F -2.293 -0.448 -1.807", "F -3.322 1.738 -2.415", "F 0.327 0.519 2.589", "F 2.811 -0.049 -0.513", "O 1.327 -1.842 2.197", "O -1.993 -0.302 1.560", "O -0.276 -2.159 0.060", "H 0.894 1.240 1.477", "H 0.100 -0.839 -0.790", "H 2.402 2.769 -1.743", "H -1.161 0.044 1.968", "H 1.121 -2.405 2.959", "H -1.673 -1.000 0.962", "H 0.341 -2.182 0.842", "H 0.965 -0.940 2.427", "H -0.165 -3.002 -0.404", "H -1.479 1.830 -0.824"]}, "run_times": ["search by a learned potential (OrbMol-v2) plus a model of solvation, 3 runs (11 to 23 atoms): 85 to 962 s each on 16 vCPUs (AMD EPYC, Intel Xeon).", "convergence of saddles, with the descents to their ends, by B3LYP-D4 in C-PCM water, in PySCF, 5 runs (23 atoms): 508 to 1,540 s each on 8 vCPUs (AMD EPYC, Intel Xeon).", "relaxation of the lowest candidates by B3LYP-D4 in C-PCM water, in PySCF, 5 runs (23 atoms): 348 to 628 s each on 8 vCPUs (AMD EPYC, Intel Xeon).", "vibrations by B3LYP-D4 in C-PCM water, in PySCF, 8 runs (23 atoms): 670 to 1,058 s each on 16 vCPUs (AMD EPYC, Intel Xeon).", "def2-TZVPD single points in PySCF, in four functionals in SMD water, and in ωB97M-V also in C-PCM and a vacuum, 15 runs (2 to 23 atoms): 11 to 1,294 s each on 4 vCPUs (AMD EPYC, Intel Xeon).", "relaxation of the lowest candidates by B3LYP-D4 in C-PCM water, in PySCF, 5 runs (2 to 12 atoms): 12 to 205 s each on 4 vCPUs (AMD EPYC).", "vibrations by B3LYP-D4 in C-PCM water, in PySCF, 5 runs (2 to 12 atoms): 7 to 321 s each on 4 vCPUs (AMD EPYC, Intel Xeon).", "search by a learned potential (OrbMol-v2) plus a model of solvation, 3 runs (2 to 8 atoms): 11 to 142 s each on 4 vCPUs (AMD EPYC)."]}